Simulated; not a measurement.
{"formula": "CsKMgF4", "space_group": "I4mm", "property": "refractive index and optical absorption", "method": {"name": "r²SCAN by independent particles, moved to HSE06's gap, without excitons, local fields, phonons or spin–orbit coupling", "program": "dft", "known_error": "In our tests on 54 crystals with direct gaps over 1.2 eV, it missed the refractive index measured below the gap by 3% on average, while Abbe numbers were about a quarter too high, and absorption near the edge was often only half the measured."}, "notes": ["The onsets rest on HSE06's gap, which is too narrow in such halides, and leave out excitons, which lower a real edge and so take back part of that error. In our tests on five, that gap lay from 1.5 eV under the measured edge of absorption to 0.3 above it.", "The remaining notes are on the crystal's structure and ground state.", "The gap of a halide in r²SCAN is typically 25 to 35% too narrow, by our tests."], "structure": {"cell": {"a": 4.067, "c": 14.489}, "sites": [["Cs", "2a", 0, 0, 0], ["K", "2a", 0, 0, 0.2872], ["Mg", "2a", 0, 0, 0.6603], ["F", "2a", 0, 0, 0.5239], ["F", "2a", 0, 0, 0.7972], ["F", "4b", 0, 0.5, 0.1632]], "relaxed_in": "r²SCAN", "starting_structure": "a calculated one from the Alexandria database"}, "values": {"refractive_index_at_long_wavelengths": 1.46, "electronic_permittivity": 2.12, "refractive_index_at_589_nm": 1.46, "birefringence_at_long_wavelengths": 0.004, "birefringence_at_589_nm": 0.004, "abbe_number": 94, "onset_of_direct_absorption_at_1_per_μm_eV": 8.28, "onset_above_band_gap_eV": 0.32, "onset_of_direct_absorption_at_10_per_μm_eV": 9.09, "direct_absorption_at_589_nm_per_μm": 0, "efficiency_of_an_ideal_solar_cell_0.5_μm_thick_by_direct_absorption_percent": 0.0}, "ground_state": {"method": "r²SCAN", "program": "dft", "energy_above_hull_meV_per_atom": 24, "magnetic_order": "none"}, "notes_on_the_results": {"notes": ["Every transition is moved up by 1.20 eV, which makes the least direct gap 8.25 eV, as in HSE06. The band gap in HSE06 is 7.97 eV, and without phonons nothing is absorbed between the two.", "The transition across r²SCAN's least direct gap, at Γ, is allowed: its Kane energy 2|p|²/m is 2.20 eV, as a mean over polarisations (3.3 across c and 0.00 along c). That is summed over the 2 transitions within about 0.03 eV of the lowest.", "Some polarisation reaches 1 per μm at 8.26 eV, and at 8.46 eV all of them do, a spread of 0.20 eV. By axis, it is first reached at 8.26 eV across c and 8.46 eV along c.", "Up to 15 eV, the mean ε₂, smoothed by 0.1 eV, has peaks of 1.9 at 12.7 eV and 3.4 at 14.2 eV."]}, "run_times": {"this_property": ["HSE06 single point with band energies (7 atoms, 75 k-points, bands at 4 k-points): 6 s on 16 vCPUs (AMD EPYC).", "r²SCAN single point with independent-particle optics (7 atoms, 147 k-points, 57 bands, k·p interpolation between the k-points): 19 s on 4 vCPUs (AMD EPYC).", "r²SCAN single point with independent-particle optics (7 atoms, 147 k-points, 1 k-point for the optics, 19 empty bands): 5 s on 4 vCPUs (AMD EPYC).", "Together these used 3.2 vCPU-minutes."]}}